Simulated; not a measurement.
{"series": "Adatoms on Al(111) with Au in a quarter of its top layer", "what_changes": "the adatom", "about": "These values are gathered from the members' own records, and the series may have further members that aren't given here. A pair of members is compared in the methods that have both. The methods disagree on it if two put it in opposite orders, each by more than any stated margin, and it's otherwise too close to tell if one is within that margin. Signs are counted likewise. A percentage is null where the mean size is within the margin. Agreement between methods doesn't show that they're right.", "quantities": [{"quantity": "barrier for hopping, in the easiest direction, in eV", "methods_and_checks": ["Plane-wave PAW in the DFT code. Sites and paths were searched on a learned potential that was corrected to each member's first method, and were converged in every semilocal one, while any hybrid's values are single points. A barrier for hopping is the highest saddle on the lowest route that was found from the adatom's lowest site to a copy of it, less that site's energy. On flat faces, mostly of metals, r²SCAN+rVV10's barriers have a median error of 26% against 87 measurements, which misses our mark of 20%. No strained, capped, alloyed or partly covered metal was among them."], "members": [{"member": "Al", "note": "Its own record lists a doubt, and the adatom is only metastable on the surface.", "r²SCAN+rVV10": 0.223, "PBEsol": 0.323, "RPBE": 0.259}, {"member": "Co", "note": "Its own record lists a doubt, and the adatom is only metastable on the surface. A rearranged structure has an adsorption energy of -5.00 eV in r²SCAN+rVV10.", "r²SCAN+rVV10": 0.127, "PBEsol": 0.479}, {"member": "Mo", "note": "Its own record lists a doubt, and the adatom is only metastable on the surface. A rearranged structure has an adsorption energy of -5.35 eV in r²SCAN+rVV10.", "r²SCAN+rVV10": 0.107}], "agreement": {"margin": 0.02, "all methods": {"on_each_member's_sign": {"agree": 2, "disagree": 0}, "on_each_pair's_order": {"agree": 0, "disagree": 1}}, "PBEsol against r²SCAN+rVV10": {"on_each_member's_sign": {"agree": 2, "disagree": 0}, "on_each_pair's_order": {"agree": 0, "disagree": 1}, "mean_difference": 0.226, "mean_absolute_difference_as_percent_of_the_mean_size": 129.1, "mean_absolute_difference_in_changes_between_members_as_percent_of_their_mean_size": 262.5}}}, {"quantity": "barrier for exchange with a surface atom, in eV", "methods_and_checks": ["Plane-wave PAW in the DFT code. Sites and paths were searched on a learned potential that was corrected to each member's first method, and were converged in every semilocal one, while any hybrid's values are single points. In an exchange the adatom takes a surface atom's place, and that atom becomes the adatom. On flat faces, mostly of metals, r²SCAN+rVV10's barriers have a median error of 26% against 87 measurements, which misses our mark of 20%. No strained, capped, alloyed or partly covered metal was among them."], "members": [{"member": "Al", "note": "Its own record lists a doubt, and the adatom is only metastable on the surface.", "r²SCAN+rVV10": 0.353, "PBEsol": 0.446}, {"member": "Co", "note": "Its own record lists a doubt, and the adatom is only metastable on the surface. A rearranged structure has an adsorption energy of -5.00 eV in r²SCAN+rVV10.", "PBEsol": 0.412, "RPBE": 0.443}, {"member": "Cu", "r²SCAN+rVV10": 0.172, "PBEsol": 0.165, "RPBE": 0.187}, {"member": "Mo", "note": "Its own record lists a doubt, and the adatom is only metastable on the surface. A rearranged structure has an adsorption energy of -5.35 eV in r²SCAN+rVV10.", "r²SCAN+rVV10": 0.073, "PBEsol": 0.076, "RPBE": 0.185}], "agreement": {"margin": 0.02, "all methods": {"on_each_member's_sign": {"agree": 4, "disagree": 0}, "on_each_pair's_order": {"agree": 4, "disagree": 0, "too_close_to_tell": 1}}, "r²SCAN+rVV10 against PBEsol": {"on_each_member's_sign": {"agree": 3, "disagree": 0}, "on_each_pair's_order": {"agree": 3, "disagree": 0}, "mean_difference": -0.0297, "mean_absolute_difference_as_percent_of_the_mean_size": 15.0, "mean_absolute_difference_in_changes_between_members_as_percent_of_their_mean_size": 27.0}, "RPBE against PBEsol": {"on_each_member's_sign": {"agree": 3, "disagree": 0}, "on_each_pair's_order": {"agree": 2, "disagree": 0, "too_close_to_tell": 1}, "mean_difference": 0.054, "mean_absolute_difference_as_percent_of_the_mean_size": 24.8, "mean_absolute_difference_in_changes_between_members_as_percent_of_their_mean_size": 25.9}}}, {"quantity": "adsorption energy, in eV", "methods_and_checks": ["Plane-wave PAW in the DFT code. Sites and paths were searched on a learned potential that was corrected to each member's first method, and were converged in every semilocal one, while any hybrid's values are single points. An adsorption energy is from the clean slab and the free atom, and is negative where the atom binds. Against 26 measured adsorption energies of metal atoms, nearly all on metals, r²SCAN+rVV10's median error is 26% (0.53 eV; always guessing the measured median gives 15%), and it binds too strongly in 21. That misses our mark of 10%."], "members": [{"member": "Al", "note": "Its own record lists a doubt, and the adatom is only metastable on the surface.", "r²SCAN+rVV10": -2.809, "PBEsol": -3.03, "RPBE": -2.465}, {"member": "Co", "note": "Its own record lists a doubt, and the adatom is only metastable on the surface. A rearranged structure has an adsorption energy of -5.00 eV in r²SCAN+rVV10.", "r²SCAN+rVV10": -3.075, "PBEsol": -4.163, "RPBE": -3.034}, {"member": "Cu", "r²SCAN+rVV10": -2.971, "PBEsol": -3.044, "RPBE": -2.359}, {"member": "Mo", "note": "Its own record lists a doubt, and the adatom is only metastable on the surface. A rearranged structure has an adsorption energy of -5.35 eV in r²SCAN+rVV10.", "r²SCAN+rVV10": -2.507, "PBEsol": -3.157}, {"member": "W", "note": "Its own record lists a doubt, and the adatom is only metastable on the surface. A rearranged structure has an adsorption energy of -6.80 eV in r²SCAN+rVV10.", "r²SCAN+rVV10": -3.488}], "agreement": {"margin": 0.02, "all methods": {"on_each_member's_sign": {"agree": 4, "disagree": 0}, "on_each_pair's_order": {"agree": 3, "disagree": 3}}, "PBEsol against r²SCAN+rVV10": {"on_each_member's_sign": {"agree": 4, "disagree": 0}, "on_each_pair's_order": {"agree": 3, "disagree": 2, "too_close_to_tell": 1}, "mean_difference": -0.508, "mean_absolute_difference_as_percent_of_the_mean_size": 17.9, "mean_absolute_difference_in_changes_between_members_as_percent_of_their_mean_size": 186.2}, "RPBE against r²SCAN+rVV10": {"on_each_member's_sign": {"agree": 3, "disagree": 0}, "on_each_pair's_order": {"agree": 2, "disagree": 1}, "mean_difference": 0.332, "mean_absolute_difference_as_percent_of_the_mean_size": 11.3, "mean_absolute_difference_in_changes_between_members_as_percent_of_their_mean_size": 214.7}}}]}